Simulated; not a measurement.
{"property": "binding energies and charge levels of a defect pair", "host": "wurtzite ZnO", "formula": "ZnO", "space_group": "P6_3mc", "defect": "Ag on a site of Zn next to a vacancy of O", "symbol": "Ag_Zn–v_O", "method": "The defects' values and the gaps are calculated by DFT, and not measured. The main ones are the hybrid HSE06's, with PBE0's and r²SCAN's beside them where those were obtained. The program is the DFT code, a plane-wave PAW code, at 420 eV, with one mean-value k-point in each supercell. In every functional the cell is held at r²SCAN's lattice, and the host's sites and the distances between them are r²SCAN's. At each charge r²SCAN relaxed many starts in the small cell (sites, bonds made or broken, spins and random moves), and the best of those in the main cell. HSE06 then relaxed the best few at the charges that might be stable, with further starts where a carrier might settle on one atom. PBE0, whose gap is wider, relaxed HSE06's lowest states again. Charged cells have Kumagai and Oba's correction (Phys. Rev. B 89, 195205), by our own code, with the static permittivity. Band edges are the perfect crystal's in the same functional, a hybrid's from a coarse mesh plus r²SCAN's change to a fine one, and they aren't shifted to the measured gap. As a check of the size, r²SCAN's lowest structures were relaxed again in the large cell. There is no spin–orbit coupling, dispersion term or vibrational energy. Each run's spin is collinear and fixed. Open shells with no net spin were tried only on dangling bonds in a covalent crystal, or where some moments had turned over by themselves. Holes on separate anions were mostly tried only with parallel spins, so their net spin is undecided.", "known_error": "Against 60 measured levels of pairs, most of them in Si and none a deep one in an oxide, this method's HSE06 missed by 0.09 eV on average and by at most 0.42, so close levels or spins may be in the wrong order, and 14 of the 60 came out metastable or at or beyond a band's edge. Against 18 measured binding energies HSE06 missed by 0.21 eV on average and by at most 0.74, nearly always binding too strongly. Other functionals' values weren't checked against measurements. Levels in wide-gap oxides and nitrides are probably less sure, since they move with the share of exact exchange. The large cell moved about 95% of r²SCAN's levels and bindings by 0.09 eV or less, though it tends to move a layered host's further. Searching 61 defects again, with three times the random moves, found a lower state in HSE06 for 5 of them, by 0.2 to 0.5 eV, and at 7 of 183 stable charges.", "definitions": "The two parts are nearest neighbours of their kinds of site, and an interstitial lies beside its partner or on an atom beside it. A binding energy is the separate parts' energy less the pair's, so it's positive where they attract. At a fixed charge the parts share it in the cheapest way that their counted states allow, which may leave a hole (h⁺) or an electron (e⁻) to the crystal. At a given Fermi level each has its own stable charge, and electrons come and go at that level. A neutral defect is the lowest of its neutral state and its charged ones with their carriers given to the crystal, at the band's edge or self-trapped. Each charge has the lowest sites, shape and spin that were found for it, so a level may join states on unlike sites. Levels are thermodynamic. Stable charges, structures and unlabelled values are HSE06's. A level at or just beyond an edge is of a localised state, and may lie inside the real gap, above all where HSE06's is too narrow. Another functional's values are for the same charges, from its own valence band, and may lie outside its own gap. They're left out where no such state was obtained in it, or its lowest isn't counted. A state isn't counted if a carrier has over 30% of its weight spread on the far half of the atoms, so shallow, hydrogen-like levels are missing, and such a donor or acceptor shows as charged across the gap. Nor is one in which the host breaks down at an extreme charge, by joining its anions with more holes than the parts bring or by further atoms leaving their sites, though most that have a milder charge's shape do count, as do most pairs with v_O at +2. Such states weren't searched in full. A state's energy is its cell's less the perfect cell's, with its electrons exchanged at the valence band's top and no reservoir for its atoms. Its nearest atoms are in Å from its middle. An atom's moment is the spin in its share of the cell, which can be a neighbour's dangling bond's. A small v is a vacancy.", "notes_with_values_in_HSE06_unless_they_name_another_method": [], "band_gap_eV": {"HSE06": 2.53, "PBE0": 3.21, "r2SCAN": 1.24}, "binding_energies": {"at_fixed_charge": [{"reaction": "Ag_Zn(0) + v_O(+2) → Ag_Zn–v_O(+2)", "binding_eV": {"HSE06": 0.86, "PBE0": 0.85, "r2SCAN": 0.83, "r2SCAN_in_the_large_cell": 0.83}}, {"reaction": "Ag_Zn(-1) + v_O(+2) → Ag_Zn–v_O(+1)", "binding_eV": {"HSE06": 1.75, "PBE0": 1.75, "r2SCAN": 1.77, "r2SCAN_in_the_large_cell": 1.76}}, {"reaction": "Ag_Zn(-1) + v_O(0) → Ag_Zn–v_O(-1)", "binding_eV": {"HSE06": 1.73, "PBE0": 1.72, "r2SCAN": 1.76, "r2SCAN_in_the_large_cell": 1.76}}], "by_fermi_level_in_HSE06": [{"fermi_level": "the valence band's top", "reaction": "Ag_Zn(+1) + v_O(+2) + e⁻ → Ag_Zn–v_O(+2)", "binding_eV": {"HSE06": 0.58}}, {"fermi_level": "mid-gap", "reaction": "Ag_Zn(-1) + v_O(+2) → Ag_Zn–v_O(+1)", "binding_eV": {"HSE06": 1.75}}, {"fermi_level": "the conduction band's bottom", "reaction": "Ag_Zn(-1) + v_O(0) → Ag_Zn–v_O(-1)", "binding_eV": {"HSE06": 1.73}}], "between_neutral_defects_in_HSE06": {"binding_eV": {"HSE06": 2.21}, "with_their_carriers_in_the_crystal": []}, "further_apart_in_r2SCAN": {"charge": 1, "about": "Some pairings beyond nearest neighbours, on the nearest pair's kinds of site, each relaxed once at its spin, with no search. A negative energy means that it's bound more strongly.", "pairings": [{"sites_apart_Å": 3.23, "energy_above_the_nearest_pair_eV": {"r2SCAN": 0.9}}, {"sites_apart_Å": 3.79, "energy_above_the_nearest_pair_eV": {"r2SCAN": 1.08}}, {"sites_apart_Å": 3.79, "energy_above_the_nearest_pair_eV": {"r2SCAN": 1.14}}, {"sites_apart_Å": 4.57, "energy_above_the_nearest_pair_eV": {"r2SCAN": 1.0}}, {"sites_apart_Å": 4.57, "energy_above_the_nearest_pair_eV": {"r2SCAN": 1.03}}]}}, "stable_charges_in_HSE06": [2, 1, -1], "charge_transition_levels": [{"transition": "(+2/+1)", "above_valence_band_eV": {"HSE06": 0.24, "PBE0": 0.6, "r2SCAN": -0.44, "r2SCAN_in_the_large_cell": -0.43}, "below_conduction_band_in_HSE06_eV": 2.29}, {"transition": "(+1/-1)", "above_valence_band_eV": {"HSE06": 1.64, "PBE0": 2.01, "r2SCAN": 0.68, "r2SCAN_in_the_large_cell": 0.66}, "below_conduction_band_in_HSE06_eV": 0.89}], "levels_of_metastable_charges_between": [{"transition": "(+1/0)", "above_valence_band_eV": {"HSE06": 1.66, "PBE0": 2.04, "r2SCAN": 0.63, "r2SCAN_in_the_large_cell": 0.62}, "below_conduction_band_in_HSE06_eV": 0.87}, {"transition": "(0/-1)", "above_valence_band_eV": {"HSE06": 1.62, "PBE0": 1.99, "r2SCAN": 0.73, "r2SCAN_in_the_large_cell": 0.71}, "below_conduction_band_in_HSE06_eV": 0.91}], "parts_alone": {"Ag_Zn": {"stable_charges_in_HSE06": [1, 0, -1], "charge_transition_levels": [{"transition": "(+1/0)", "above_valence_band_eV": {"HSE06": 0.28, "PBE0": 0.62, "r2SCAN": -0.09, "r2SCAN_in_the_large_cell": -0.07}, "below_conduction_band_in_HSE06_eV": 2.25}, {"transition": "(0/-1)", "above_valence_band_eV": {"HSE06": 1.14, "PBE0": 1.5, "r2SCAN": 0.49, "r2SCAN_in_the_large_cell": 0.5}, "below_conduction_band_in_HSE06_eV": 1.39}]}, "v_O": {"stable_charges_in_HSE06": [2, 0], "charge_transition_levels": [{"transition": "(+2/0)", "above_valence_band_eV": {"HSE06": 1.63, "PBE0": 2.0, "r2SCAN": 0.67, "r2SCAN_in_the_large_cell": 0.66}, "below_conduction_band_in_HSE06_eV": 0.9}], "levels_of_metastable_charges_between": [{"transition": "(+2/+1)", "above_valence_band_eV": {"HSE06": 1.9, "PBE0": 2.27, "r2SCAN": 0.96, "r2SCAN_in_the_large_cell": 0.95}, "below_conduction_band_in_HSE06_eV": 0.63}, {"transition": "(+1/0)", "above_valence_band_eV": {"HSE06": 1.36, "PBE0": 1.73, "r2SCAN": 0.39, "r2SCAN_in_the_large_cell": 0.38}, "below_conduction_band_in_HSE06_eV": 1.17}]}}, "states": [{"method": "HSE06", "charge": 3, "stable_for_fermi_levels_eV": null, "net_spin_μB": 0, "structure": "One Ag lies 0.60 Å from a 4-fold site of Zn, with 3 O at 1.96 to 2.04 Å. A 4-fold site of O is empty, 2.47 Å from the Ag.", "energy_eV": {"HSE06": -3704.664}, "of_which_Kumagai_Oba_correction_eV": 1.669}, {"method": "HSE06", "charge": 2, "stable_for_fermi_levels_eV": [0.0, 0.24], "net_spin_μB": 1, "structure": "One Ag lies 0.39 Å from a 4-fold site of Zn, with 3 O at 2.04 to 2.13 Å. A 4-fold site of O is empty, 2.28 Å from the Ag. Its largest moments, in μB, are 0.40 on Ag, 0.26 on O, 0.14 on O and 0.13 on O.", "energy_eV": {"HSE06": -3705.682}, "of_which_Kumagai_Oba_correction_eV": 0.769, "nearest_atoms": ["Ag -0.96 0.56 0.24", "O -0.55 2.50 -0.27", "O -2.43 -0.77 -0.27", "O -0.67 0.39 2.33", "Zn 2.94 0.61 0.53", "Zn 0.95 -2.86 0.52", "Zn 0.95 -0.56 -2.72"], "next_state_found": {"method": "HSE06", "higher_by_eV": {"HSE06": 0.06}, "net_spin_μB": 1, "structure": "One Ag lies 0.39 Å from a 4-fold site of Zn, with 3 O at 2.05 to 2.11 Å. A 4-fold site of O is empty, 2.29 Å from the Ag. Its largest moments, in μB, are 0.38 on Ag, 0.27 on O, 0.14 on O and 0.13 on O."}}, {"method": "HSE06", "charge": 1, "stable_for_fermi_levels_eV": [0.24, 1.64], "net_spin_μB": 0, "structure": "One Ag lies 0.30 Å from a 4-fold site of Zn, with 3 O at 2.24 Å. A 4-fold site of O is empty, 1.67 Å from the Ag.", "energy_eV": {"HSE06": -3705.44}, "of_which_Kumagai_Oba_correction_eV": 0.217, "nearest_atoms": ["Ag -0.68 0.40 0.28", "O -2.63 -0.50 -0.35", "O -0.89 2.54 -0.35", "O -0.90 0.52 2.51", "Zn 2.58 0.75 0.48", "Zn 0.65 -2.62 0.48", "Zn 0.65 -0.38 -2.73"], "next_state_found": {"method": "HSE06", "higher_by_eV": {"HSE06": 0.06}, "net_spin_μB": 0, "structure": "One Ag lies on a 4-fold site of Zn, with 3 O at 2.23 Å. A 4-fold site of O is empty, 1.70 Å from the Ag."}}, {"method": "HSE06", "charge": 0, "stable_for_fermi_levels_eV": null, "net_spin_μB": 1, "structure": "One Ag lies 0.63 Å from a 4-fold site of Zn, with 3 O at 2.33 to 2.34 Å and 3 Zn at 2.77 to 2.79 Å. A 4-fold site of O is empty, 1.34 Å from the Ag. Its largest moments, in μB, are 0.19 on Ag, 0.14 on Zn, 0.14 on Zn and 0.12 on Zn.", "energy_eV": {"HSE06": -3703.778}, "of_which_Kumagai_Oba_correction_eV": 0}, {"method": "HSE06", "charge": -1, "stable_for_fermi_levels_eV": [1.64, 2.53], "net_spin_μB": 0, "structure": "One Ag lies 0.64 Å from a 4-fold site of Zn, with 3 O at 2.36 to 2.37 Å and 3 Zn at 2.58 to 2.59 Å. A 4-fold site of O is empty, 1.33 Å from the Ag.", "energy_eV": {"HSE06": -3702.16}, "of_which_Kumagai_Oba_correction_eV": 0.13, "nearest_atoms": ["Ag 0.54 -0.31 0.22", "Zn -2.03 -0.54 0.36", "Zn -0.55 2.03 0.36", "Zn -0.53 0.31 -2.05", "O 1.06 -2.56 -0.25", "O 2.75 0.36 -0.25", "O 1.07 -0.62 2.51"], "next_state_found": {"method": "HSE06", "higher_by_eV": {"HSE06": 0.08}, "net_spin_μB": 0, "structure": "One Ag lies 0.63 Å from a 4-fold site of Zn, with 3 O at 2.34 Å and 3 Zn at 2.57 to 2.58 Å. A 4-fold site of O is empty, 1.34 Å from the Ag."}}], "search": {"charges_tried": [-3, -2, -1, 0, 1, 2, 3, 4], "r2SCAN_relaxations_in_the_small_cell": 273, "r2SCAN_relaxations_in_the_main_cell": 33, "HSE06_relaxations": 18}, "host_crystal": {"lattice": "relaxed in r²SCAN", "primitive_cell_Å": ["3.2351 0.0000 0.0000", "-1.6176 2.8017 0.0000", "0.0000 0.0000 5.2112"], "atoms_Å": ["Zn 0.0000 1.8678 5.2096", "Zn 1.6176 0.9339 2.6040", "O 0.0000 1.8678 1.9767", "O 1.6176 0.9339 4.5823"], "static_permittivity_in_r2SCAN_xx_yy_zz": [8.8, 8.8, 9.7], "supercells": {"small": {"atoms": 72, "nearest_image_Å": 10}, "main": {"atoms": 140, "nearest_image_Å": 12.4, "matrix": [[2, 4, -1], [1, -3, -1], [-4, -3, -1]], "k_point": [0.23, -0.23, 0.25]}, "large": {"atoms": 280, "nearest_image_Å": 16}}}, "run_times": ["search of many r²SCAN relaxations, four at a time, in the small cell, 12 runs (71 to 72 atoms): 297 to 1,546 s each on 16 vCPUs (AMD EPYC, Intel Xeon).", "r²SCAN relaxation, in the main cell, 39 runs: 40 to 288 s each on 8 vCPUs (AMD EPYC, Intel Xeon).", "HSE06 band edges, in the primitive cell (4 atoms): 8 s on 32 vCPUs (AMD EPYC).", "r²SCAN band edges, in the primitive cell, 2 runs (4 atoms): 5 to 10 s each on 32 vCPUs (AMD EPYC).", "HSE06 relaxation, in the main cell, 19 runs: 5 to 18 s each on one H100.", "r²SCAN relaxation, in the large cell: 57 s on 32 vCPUs (AMD EPYC).", "r²SCAN relaxation, in the large cell, 4 runs: 5 to 10 s each on one H100.", "PBE0 relaxation, in the main cell, 5 runs: 5 to 9 s each on one H100.", "PBE0 band edges, in the primitive cell (4 atoms): 7 s on 32 vCPUs (AMD EPYC)."]}